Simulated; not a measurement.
{"formula": "Ce2AsON", "space_group": "P3m1", "property": "band gap", "method": {"name": "HSE06, without phonons or spin–orbit coupling, but for the values that name the coupling", "program": "dft", "known_error": "In our three tests on gaps that end in an empty f level, HSE06 without spin–orbit coupling lay 0 to 1.1 eV above the measured optical gap."}, "values": {"band_gap_eV": 0.97, "gap_type": "indirect", "valence_top_at": "A", "conduction_bottom_at": "Γ", "least_direct_gap_eV": 1.06, "least_direct_gap_at": "Γ", "band_gap_with_spin_orbit_eV": 0.93}, "structure": {"cell": {"a": 3.939, "c": 6.884}, "sites": [["Ce", "1a", 0, 0, 0], ["Ce", "1b", "1/3", "2/3", 0.4242], ["As", "1c", "2/3", "1/3", 0.7096], ["O", "1a", 0, 0, 0.3422], ["N", "1b", "1/3", "2/3", 0.0954]], "relaxed_in": "r²SCAN", "starting_structure": "a calculated one, made by putting other elements into a structure from the Materials Project or the Crystallography Open Database and relaxing it with the learned potential PET-OMat"}, "ground_state": {"method": "r²SCAN", "program": "dft", "energy_above_hull_meV_per_atom": 0, "band_gap_eV": 0.53, "magnetic_order": "none"}, "notes_on_the_results": {"notes": ["The gap with spin–orbit coupling is HSE06's, less the 0.04 eV that the coupling takes from the gap in r²SCAN on this structure."]}, "run_times": {"this_property": ["HSE06 single point with band energies (5 atoms, 196 k-points, bands at 4 k-points): 52 s on 16 vCPUs (AMD EPYC).", "HSE06 single point (5 atoms, 196 k-points): 25 s on 16 vCPUs (AMD EPYC).", "r²SCAN+SOC single point with band energies (5 atoms, 196 k-points, with a search for the band edges over many further k-points): 8 s on 16 vCPUs (AMD EPYC).", "Together these used 23 vCPU-minutes.", "Of these, the runs added for a study of the band edges with spin–orbit coupling (methods run: r²SCAN+SOC) used 2.1 vCPU-minutes.", "A calculation may also rest on runs that weren't added for it."]}}